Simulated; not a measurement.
{"formula": "C9H12N4S2", "space_group": "Fdd2", "property": "spin–orbit splittings at the band edges", "method": {"name": "r²SCAN with spin–orbit coupling", "program": "dft", "known_error": "In our tests on 11 semiconductors with no atom heavier than tellurium, r²SCAN's split-off energies were typically 5% under the measured ones (in Carrier and Wei, arXiv:cond-mat/0403409), while its gaps are usually too narrow, and its spin splittings have had only one test against measurement (Sakano et al., arXiv:1205.3005)."}, "notes": ["The bands, and so the gap, were made self-consistent with spin–orbit coupling, with no atom moved.", "Coordinates of k are in the reciprocal axes of the conventional cell.", "The remaining notes are on the crystal's structure and ground state.", "In a crystal of molecules, the gap in r²SCAN+rVV10 was typically 35 to 45% narrower than by G₀W₀ in our tests."], "structure": {"cell": {"a": 13.413, "b": 35.674, "c": 4.359}, "sites": [["C", "8a", 0, 0, 0], ["C", "16b", 0.016, 0.0539, 0.6355], ["C", "16b", 0.0663, 0.3055, 0.8571], ["C", "16b", 0.0895, 0.1024, 0.2913], ["C", "16b", 0.0908, 0.2775, 0.0527], ["H", "16b", -0.0057, 0.3149, 0.7782], ["H", "16b", 0.0199, 0.1003, 0.1636], ["H", "16b", 0.0535, 0.4848, 0.6427], ["H", "16b", 0.045, 0.2583, 0.1801], ["H", "16b", 0.092, 0.1289, 0.4168], ["H", "16b", 0.0974, 0.3511, 0.3843], ["N", "16b", 0.0563, 0.0265, 0.8176], ["N", "16b", 0.0957, 0.071, 0.5022], ["S", "16b", 0.1054, 0.4361, 0.0858]], "relaxed_in": "r²SCAN+rVV10", "starting_structure": "a measured one from the Crystallography Open Database"}, "values": {"r²SCAN_gap_without_the_coupling_eV": 3.43, "r²SCAN_gap_with_the_coupling_eV": 3.43, "valence_top_at": "Γ", "conduction_bottom_at": "zone-boundary point k = (1, 1, 0)", "valence_spin_splitting_meV": 0, "valence_spin_splitting_coefficient_α_eV_Å": "under 0.05", "conduction_spin_splitting_meV": 0}, "ground_state": {"method": "r²SCAN+rVV10", "program": "dft", "energy_above_hull_meV_per_atom": 183, "magnetic_order": "none"}, "notes_on_the_results": {"notes": ["Without the coupling, neither edge is a threefold level that lies clear of the other bands, so no split-off energy is given.", "Spins at the valence edge: the band's two branches lie within 1 meV of each other. Near Γ they have no splitting that is linear in k, or one with a coefficient under 0.05 eV Å. The fit gives about 0.015, which is too small to be resolved here.", "Spins at the conduction edge: the band's two branches lie within 1 meV of each other. At the zone-boundary point k = (1, 1, 0) the level is fourfold, or nearly, so no one linear coefficient describes it."]}, "run_times": {"this_property": ["r²SCAN single point, 2 runs (54 atoms): 10 s (36 k-points) and 22 s (120 k-points) on 16 vCPUs (AMD EPYC).", "r²SCAN single point with band energies, 2 runs (54 atoms, 36 k-points): 14 s (bands at 8 k-points) and 16 s (bands at 32 k-points) on 16 vCPUs (AMD EPYC).", "r²SCAN+SOC single point with band energies (54 atoms, 36 k-points, with a search for the band edges over many further k-points): 94 s on 16 vCPUs (AMD EPYC).", "Together these used 42 vCPU-minutes."]}}